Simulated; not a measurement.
{"formula": "Rb2PtC2", "space_group": "P-3m1", "property": "large polarons", "method": {"name": "r²SCAN, by Fröhlich's model and Feynman's solution of it, from the band masses, the Born charges and the vibrations at Γ", "program": "dft", "known_error": "In our tests on six simple semiconductors and halides, the electrons' coupling lay within 20% of the value that follows from measurements in five (listed by Devreese, arXiv:cond-mat/0004497) and was half of it in CuCl (whose measured phonon we took from memory), and holes, edges of d or f bands and compounds of Pb, Bi or Po weren't tested."}, "notes": ["Spin–orbit coupling is left out. Where an edge is made of the levels of Pt, other than s levels, it can change that carrier's mass severalfold, and the other values change with the mass.", "Masses are in electron masses, at the polar phonons' energy from each band edge, and α is the Fröhlich coupling. The model leaves out short-range forces, which can trap a carrier whatever its α.", "The remaining notes are on the crystal's structure and ground state.", "In an intermetallic compound, boride, carbide or silicide of a transition metal, the gap in r²SCAN can be too wide as well as too narrow.", "With spin–orbit coupling a gap in r²SCAN is usually too narrow, so it needn't be nearer the real one than the gap without."], "caution": "Some of these results are doubtful; see the notes after them.", "values": {"electron_frohlich_coupling": null, "electron_polaron_binding_meV": null, "electron_polaron_mass_m_e": null, "hole_frohlich_coupling": null, "hole_polaron_binding_meV": null, "hole_polaron_mass_m_e": null, "mean_longitudinal_polar_phonon_meV": null}, "structure": {"cell": {"a": 5.397, "c": 5.207}, "sites": [["Rb", "2d", "1/3", "2/3", 0.281], ["Pt", "1a", 0, 0, 0], ["C", "2c", 0, 0, 0.3784]], "relaxed_in": "r²SCAN", "starting_structure": "a measured one from the Crystallography Open Database"}, "ground_state": {"method": "r²SCAN", "program": "dft", "energy_above_hull_meV_per_atom": 0, "magnetic_order": "none"}, "notes_on_the_results": {"notes": ["A polar vibration is so soft that the coupling depends on small errors in the forces. The lowest polar one lies at 39 cm⁻¹, and its kinetic energy is 56% Rb and 39% Pt. Adding (2.5 meV)² to the square of each vibration's energy changes the coupling by more than our limit of 8%.", "ε∞ is 6.49 and ε₀ is 11.5, and 1/ε∞ − 1/ε₀, as a mean over directions, is 0.0798. The longitudinal polar modes that screen most lie between 6 and 15 meV. Of all this, only ε∞ counts as a value.", "Electrons, at L: the conductivity mass is 0.30, and α uses ⟨√m⟩² = 0.39. Summed over the polar modes, α is 1.89, and with a mean phonon of 13 meV the length √(ħ/2mω) is 27.5 Å. The polaron is bound by 24.9 meV, and its mass is 0.47. With the band's anisotropy, the coupling is taken to add to the polaron's mass as α = 2.22 would in a round band. By direction and band, the masses run from about 0.13 to 0.88 or more, so one mass stands for them only roughly. None of these numbers for the electrons counts as a value, since they rest on that soft vibration.", "Holes, at L: the conductivity mass is 0.45, and α uses ⟨√m⟩² = 1.1, over 2 bands. Summed over the polar modes, α is 3.34, and with a mean phonon of 14 meV the length √(ħ/2mω) is 16.0 Å. The polaron is bound by 48.5 meV, and its mass is 3.2. With the band's anisotropy, the coupling is taken to add to the polaron's mass as α = 6.05 would in a round band. The bands' mixing, which is left out, would make the polaron heavier. By direction and band, the masses run from about 0.11 to 13 or more, so one mass stands for them only roughly. The polaron's mass is unsure, since at so strong a coupling it rises steeply with any error in α, and the carrier may trap itself. None of these numbers for the holes counts as a value, since they rest on that soft vibration, and since in r²SCAN another valley at A, or a flat stretch of the band, lies within 0.05 eV of their edge, and the model leaves that out.", "With so narrow a calculated gap, ε∞ and a light band's mass can be far off, and the polarons' values with them."]}, "run_times": {"this_property": ["r²SCAN DFPT Γ-point phonons, permittivity and Born charges with their ground state (5 atoms, 180 k-points, 12×12×12 k-mesh for the density and further k-points of its own for the field's response): 3.6 min on 4 vCPUs (Intel Xeon Platinum 8488C).", "r²SCAN DFPT Γ-point phonons with their ground state (5 atoms, 810 k-points): 77 s on 4 vCPUs (Intel Xeon 6975P-C).", "r²SCAN single point with band energies, 4 runs (5 atoms, 5×5×5 k-mesh): from 4 s (bands at 4 k-points) to 9 s (bands at 45 k-points) on 4 vCPUs, summing to 29 s.", "Together these used 22 vCPU-minutes."]}}